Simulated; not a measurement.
{"property": "hyperfine couplings of a paramagnetic defect, as ESR and ENDOR would see them", "host": "monoclinic HfO₂", "formula": "HfO2", "defect": "Cr on a site of Hf", "symbol": "Cr_Hf", "charge": 1, "spin_S": "1/2", "method": "Every coupling is calculated by DFT, and not measured, in the plane-wave PAW program VASP 6.6.1 (a patched build), with the tensors as in Szász, Hornos, Marsman and Gali (Phys. Rev. B 88, 075202). Each is under its method's name: the screened hybrid HSE06; DD-PBE0, an unscreened hybrid with a share of 1/ε∞ = 0.22 of exact exchange (with ε∞ from r²SCAN in our DFT code); the meta-GGA r²SCAN; or the GGA PBEsol. With less exact exchange a trapped carrier tends to spread further. The cell has 144 sites, on r²SCAN's lattice from our DFT code, with the Γ point alone, a cutoff of 400 eV and the PAW files Cr_pv, Hf_sv and O. The starting structure and the spin came from an earlier search over sites, shapes and spins, in r²SCAN and HSE06 in our DFT code. HSE06 relaxed it at that spin, aiming at forces under 0.05 eV/Å. Each method was then made self-consistent at that one structure and spin, from HSE06's orbitals. The contact term includes VASP's perturbative term for the core's polarisation at Cr and O, which VASP finds with a GGA's potential in every method. It leaves out the frozen core's polarisation at Hf. No quadrupole coupling is given for Hf, as the field gradient there depends too much on the PAW file or on spin–orbit coupling. The calculation is scalar-relativistic, with no spin–orbit coupling, and so has no g shift and no orbital term. It has no vibrations either. Nuclear spins, moments and abundances are from EasySpin's table, after Stone (IAEA INDC(NDS)-0658 and 0650).", "lab_check": "For transition-metal guests' own nuclei, the method missed its check against 28 measured couplings: HSE06's median error in a coupling's size was 39%, with 8 within 30%. DD-PBE0's was 39%, r²SCAN's 51% and PBEsol's 48%. Even the 16 d³ and d⁵ ions of V to Fe, which have little orbital moment, were all too small in size in HSE06, by 30 to 57%. The 5 d⁷ and d⁸ ions of Co, Ni and Cu, whose orbital term is left out, were all too large, by 15 to 216%. For nuclei other than transition-metal guests' own, the method passed its check against 73 measured couplings of 45 centres: HSE06's median error in a coupling's size was 7%, with 65 within 30%. DD-PBE0's was 7%, r²SCAN's 10% and PBEsol's 19%. HSE06's median error in 16 measured quadrupole couplings' sizes was 8%, and 58 of 71 centres had the point group of their source's model. Signs weren't checked, and many of the measured values were read from abstracts or from others' tables. Another 8 measured centres have no finished calculation.", "known_error": "In tests in HSE06 on a few centres, the largest coupling of the atom with the most spin changed by up to 7% in a cell twice as large (5 centres, in SiC, AlN, Si₃N₄ and HfO₂), by up to 3% with a higher cutoff and finer grids (9 centres), and by under 1% when relaxed further (10). In the first two of those tests, weaker couplings changed by up to 11% and 6%. All of those were at the Γ point. For five more centres in smaller cells of InGaZnO₄, In₂O₃ and ZnO, three of them at a mean-value point, the higher cutoff and finer grids changed none by over 4%. In narrower gaps the spin reaches further, and the errors are larger: for Se⁺ in Si, in PBEsol, 512 sites on a mesh changed the nearest Si's coupling by about 20%, and a weaker one by over a factor of two. Each PAW file was tested on a few small radicals or free ions, against all-electron X2C in PySCF in the same functional, with the coupling's operator by our own code. Each isotope below has VASP's error in a for the worst test with s-like spin, and for the worst with pure p or d spin, whose a comes from polarisation alone, where there was such a test. Those errors are percentages of the all-electron HSE06 value, and a positive one lies on the side away from zero. With p or d spin, much of r²SCAN's and PBEsol's difference from HSE06 in a is this error in the core's treatment, so b and the atoms' spins compare the functionals more fairly. The field gradients weren't tested in that way. Quadrupole couplings of B, Zn, Ga, Ge and In may be somewhat off. Searching 47 defects again, with three times the random moves, found a state that was over 0.1 eV lower at 5 of their 154 stable charges (3%), all in oxides.", "definitions": "Couplings are for H = S·A·I, with the state's whole spin S, and include the sign of the isotope's magnetic moment. The isotropic part a is the contact term. The axial part b is half of the dipolar principal value of largest size, so an axial tensor has a + 2b along its axis and a − b across it. At g = 2, 28.0 MHz splits a line by 1 mT. Vzz is the electric field gradient's principal value of largest size, and η is |Vxx − Vyy|/|Vzz|. In the methods other than HSE06, b and Vzz are from the principal values whose axes lie nearest to HSE06's. An atom's spin is the net spin, in electrons, of all the space that is nearer to it than to any other atom, so a vacancy's is shared among its neighbours. The parts by angular momentum are those within its PAW sphere, which misses much of a diffuse orbital and can take in some of a neighbour's. Places are in Å from the defect's middle. They and the axes are in the Cartesian frame of the primitive cell below. A small v is a vacancy.", "notes": ["Another state, with S = 3/2, was relaxed too, and in HSE06 lies 0.19 eV above this one.", "For Cr in r²SCAN we replaced the core term by that atom's d spin times the ratio of the two in the other methods. ", "Spin lies in the d shell of Cr. Except in high-spin d⁵ and octahedral d³, the missing orbital term can change its couplings by up to a factor of three, or even their sign."], "structure_in_HSE06": {"in_words": "One Cr lies 0.30 Å from a 7-fold site of Hf, with 6 O at 1.64 to 2.22 Å.", "atoms_as_element_x_y_z_spin": ["Cr 0.00 0.00 0.00 1.21", "O 0.73 1.20 -0.84 -0.17", "O 1.38 -1.10 0.16 0.01", "O 0.51 0.59 1.66 -0.02", "O -1.64 1.07 0.67 0.00", "O -0.83 -1.22 -1.47 -0.01", "O -1.26 -1.50 1.04 -0.01", "O -1.48 1.30 -2.08 0.00"]}, "spin_on_all_atoms_by_element": {"HSE06": {"Cr": 1.21, "Hf": 0.02, "O": -0.23}, "DD-PBE0": {"Cr": 1.19, "Hf": 0.02, "O": -0.2}, "r²SCAN": {"Cr": 1.15, "Hf": 0.02, "O": -0.17}, "PBEsol": {"Cr": 1.04, "Hf": 0.02, "O": -0.06}}, "isotopes": {"⁵³Cr": {"I": "3/2", "γ/2π_MHz/T": -2.411, "Q_barn": -0.15, "natural_abundance_percent": 9.501, "tests_on_radicals": {"with pure d spin": {"all_electron_a_in_HSE06_MHz": 62.9, "VASP's_error_percent": {"HSE06": 1, "r²SCAN": 27, "PBEsol": 7}}}}, "¹⁷⁷Hf": {"I": "7/2", "γ/2π_MHz/T": 1.728, "Q_barn": 3.37, "natural_abundance_percent": 18.6, "tests_on_radicals": {"with pure d spin": "none", "with s-like spin": {"all_electron_a_in_HSE06_MHz": 511, "VASP's_error_percent": {"HSE06": 10, "r²SCAN": 10, "PBEsol": 12}}, "VASP's_error_in_b_in_HSE06_percent": -7}}, "¹⁷O": {"I": "5/2", "γ/2π_MHz/T": -5.774, "Q_barn": -0.0256, "natural_abundance_percent": 0.038, "tests_on_radicals": {"with s-like spin": {"all_electron_a_in_HSE06_MHz": -275, "VASP's_error_percent": {"HSE06": 3, "r²SCAN": 15, "PBEsol": 6}}, "with pure p spin": {"all_electron_a_in_HSE06_MHz": -58.8, "VASP's_error_percent": {"HSE06": 5, "r²SCAN": 69, "PBEsol": 19}}, "VASP's_error_in_b_in_HSE06_percent": 2}}}, "about_the_shells": "No symmetry was imposed on the runs. The approximate point group has those of the crystal's operations that keep the nearby atoms within 0.07 Å (0.2 Å in a flexible network, if its bonds match), and the main spins and their couplings within 15%, in HSE06 or on a mesh if one was run. Spins and tensors are averaged over it, since the supercell and its k-point often have less symmetry than the defect. Where they split like nuclei by more than that, the group found is too low. A shell is the nuclei of one element that lie about as far from the defect's middle and whose principal values match within about 5% of the largest, by symmetry or by chance. Its values are their mean, and its place, neighbours and axis are those of one of them. Only the defect's own atoms, those with the most spin and the most strongly coupled are given, and none that lies nearly as close to the defect's image in the next cell. The values are for one frozen structure, whose spin can be gathered on fewer atoms than ESR finds. A real centre that hops or tunnels between like distortions shows their average, and one on another of the host's sites may differ.", "approximate_point_group": "C1", "shells": [{"nucleus": "⁵³Cr", "count": 1, "role": "the defect's own and the one with the most spin in HSE06", "place_Å": "0.00 0.00 0.00", "neighbours": "6 O at 1.64 to 2.22 Å", "spin_on_each_atom": {"HSE06": 1.212, "DD-PBE0": 1.185, "r²SCAN": 1.153, "PBEsol": 1.038}, "spin_in_its_sphere_in_HSE06": {"s": 0.009, "p": 0.014, "d": 1.197}, "isotropic_a_MHz": {"HSE06": 27.4, "DD-PBE0": 27.5, "r²SCAN": 21.2, "PBEsol": 26.7}, "core's_part_of_a_in_HSE06_MHz": 68.4, "axial_b_MHz": {"HSE06": 27.2, "DD-PBE0": 27.1, "r²SCAN": 25.1, "PBEsol": 25.7}, "principal_values_in_HSE06_MHz": [81.8, 3.22, -2.72], "axis_of_b_in_HSE06": "0.41 0.70 -0.58", "quadrupole_coupling_eQVzz/h_MHz": {"HSE06": -29.9, "DD-PBE0": -29.3, "r²SCAN": -26.3, "PBEsol": -24.0}, "η_in_HSE06": 0.27}, {"nucleus": "¹⁷⁷Hf", "count": 1, "place_Å": "2.30 -0.43 2.03", "from_the_nearest_atom_with_the_most_spin_Å": 3.1, "neighbours": "7 O at 2.02 to 2.25 Å", "spin_on_each_atom": {"HSE06": 0.005, "DD-PBE0": 0.005, "r²SCAN": 0.006, "PBEsol": 0.007}, "spin_in_its_sphere_in_HSE06": {"s": 0.001, "p": 0.001, "d": 0.003}, "isotropic_a_MHz": {"HSE06": 31.7, "DD-PBE0": 32.3, "r²SCAN": 33.3, "PBEsol": 38.1}, "axial_b_MHz": {"HSE06": 1.84, "DD-PBE0": 1.88, "r²SCAN": 1.79, "PBEsol": 2.3}, "principal_values_in_HSE06_MHz": [35.4, 30.4, 29.3], "axis_of_b_in_HSE06": "0.76 -0.06 0.65"}, {"nucleus": "¹⁷O", "count": 1, "place_Å": "0.73 1.20 -0.84", "from_the_nearest_atom_with_the_most_spin_Å": 1.64, "neighbours": "1 Cr at 1.64 Å and 2 Hf at 2.40 to 2.52 Å", "spin_on_each_atom": {"HSE06": -0.171, "DD-PBE0": -0.157, "r²SCAN": -0.138, "PBEsol": -0.087}, "spin_in_its_sphere_in_HSE06": {"s": -0.003, "p": -0.153}, "isotropic_a_MHz": {"HSE06": 14.8, "DD-PBE0": 12.9, "r²SCAN": 16.4, "PBEsol": 5.2}, "core's_part_of_a_in_HSE06_MHz": -25.5, "axial_b_MHz": {"HSE06": -8.66, "DD-PBE0": -7.92, "r²SCAN": -6.24, "PBEsol": -4.51}, "principal_values_in_HSE06_MHz": [30.3, 16.7, -2.48], "axis_of_b_in_HSE06": "0.37 0.77 -0.52", "quadrupole_coupling_eQVzz/h_MHz": {"HSE06": 1.21, "DD-PBE0": 1.16, "r²SCAN": 1.04, "PBEsol": 0.82}, "η_in_HSE06": 0.73}, {"nucleus": "¹⁷O", "count": 1, "place_Å": "1.38 -1.10 0.16", "from_the_nearest_atom_with_the_most_spin_Å": 1.77, "neighbours": "1 Cr at 1.77 Å and 2 Hf at 2.15 to 2.19 Å", "spin_on_each_atom": {"HSE06": 0.01, "DD-PBE0": 0.014, "r²SCAN": 0.02, "PBEsol": 0.039}, "spin_in_its_sphere_in_HSE06": {"s": -0.001, "p": -0.001}, "isotropic_a_MHz": {"HSE06": 3.85, "DD-PBE0": 3.41, "r²SCAN": 0.2, "PBEsol": 2.79}, "core's_part_of_a_in_HSE06_MHz": 0.58, "axial_b_MHz": {"HSE06": -12.4, "DD-PBE0": -12.4, "r²SCAN": -12.1, "PBEsol": -12.2}, "principal_values_in_HSE06_MHz": [21.7, -21.0, 10.8], "axis_of_b_in_HSE06": "0.18 0.65 0.74", "quadrupole_coupling_eQVzz/h_MHz": {"HSE06": -3.95, "DD-PBE0": -3.86, "r²SCAN": -3.49, "PBEsol": -3.09}, "η_in_HSE06": 0.45}, {"nucleus": "¹⁷O", "count": 1, "place_Å": "0.51 0.59 1.66", "from_the_nearest_atom_with_the_most_spin_Å": 1.83, "neighbours": "1 Cr at 1.83 Å and 2 Hf at 2.10 to 2.12 Å", "spin_on_each_atom": {"HSE06": -0.022, "DD-PBE0": -0.019, "r²SCAN": -0.013, "PBEsol": -0.004}, "spin_in_its_sphere_in_HSE06": {"s": -0.001, "p": -0.026}, "isotropic_a_MHz": {"HSE06": 4.6, "DD-PBE0": 4.16, "r²SCAN": 3.31, "PBEsol": 2.9}, "core's_part_of_a_in_HSE06_MHz": -4.02, "axial_b_MHz": {"HSE06": -6.34, "DD-PBE0": -6.14, "r²SCAN": -5.66, "PBEsol": -5.36}, "principal_values_in_HSE06_MHz": [16.8, -8.07, 5.09], "quadrupole_coupling_eQVzz/h_MHz": {"HSE06": -4.15, "DD-PBE0": -4.07, "r²SCAN": -3.68, "PBEsol": -3.32}, "η_in_HSE06": 0.09}, {"nucleus": "¹⁷⁷Hf", "count": 1, "place_Å": "-0.66 2.21 2.39", "from_the_nearest_atom_with_the_most_spin_Å": 3.32, "neighbours": "7 O at 2.05 to 2.28 Å", "spin_on_each_atom": {"HSE06": 0.003, "DD-PBE0": 0.003, "r²SCAN": 0.004, "PBEsol": 0.004}, "spin_in_its_sphere_in_HSE06": {"d": 0.002}, "isotropic_a_MHz": {"HSE06": 12.9, "DD-PBE0": 13.2, "r²SCAN": 14.2, "PBEsol": 16.0}, "axial_b_MHz": {"HSE06": 0.85, "DD-PBE0": 0.88, "r²SCAN": 0.84, "PBEsol": 1.06}, "principal_values_in_HSE06_MHz": [14.6, 12.2, 11.9], "axis_of_b_in_HSE06": "-0.10 0.84 0.53"}, {"nucleus": "¹⁷O", "count": 1, "place_Å": "-0.83 -1.22 -1.47", "from_the_nearest_atom_with_the_most_spin_Å": 2.08, "neighbours": "1 Cr at 2.08 Å and 3 Hf at 2.17 to 2.44 Å", "spin_on_each_atom": {"HSE06": -0.011, "DD-PBE0": -0.008, "r²SCAN": -0.003, "PBEsol": 0.005}, "spin_in_its_sphere_in_HSE06": {"s": -0.001, "p": -0.015}, "isotropic_a_MHz": {"HSE06": 3.32, "DD-PBE0": 2.96, "r²SCAN": 0.32, "PBEsol": 1.8}, "core's_part_of_a_in_HSE06_MHz": -2.29, "axial_b_MHz": {"HSE06": 5.39, "DD-PBE0": 5.12, "r²SCAN": 4.61, "PBEsol": 3.85}, "principal_values_in_HSE06_MHz": [14.1, -6.85, 2.71], "quadrupole_coupling_eQVzz/h_MHz": {"HSE06": -3.62, "DD-PBE0": -3.57, "r²SCAN": -3.34, "PBEsol": -3.07}, "η_in_HSE06": 0.07}, {"nucleus": "¹⁷O", "count": 1, "place_Å": "-1.64 1.07 0.67", "from_the_nearest_atom_with_the_most_spin_Å": 2.07, "neighbours": "1 Cr at 2.07 Å and 3 Hf at 2.17 to 2.29 Å", "spin_on_each_atom": {"HSE06": -0.005, "DD-PBE0": -0.003, "r²SCAN": 0.002, "PBEsol": 0.007}, "spin_in_its_sphere_in_HSE06": {"p": -0.01}, "isotropic_a_MHz": {"HSE06": 1.03, "DD-PBE0": 0.77, "r²SCAN": -1.37, "PBEsol": 0.17}, "core's_part_of_a_in_HSE06_MHz": -1.51, "axial_b_MHz": {"HSE06": 3.9, "DD-PBE0": 3.69, "r²SCAN": 3.11, "PBEsol": 2.8}, "principal_values_in_HSE06_MHz": [8.83, -6.35, 0.6], "quadrupole_coupling_eQVzz/h_MHz": {"HSE06": -2.84, "DD-PBE0": -2.82, "r²SCAN": -2.7, "PBEsol": -2.46}, "η_in_HSE06": 0.31}], "agreement_between_methods": {"about": "Each is against HSE06. The overlap is 1 − Σ|s − s′|/Σ(|s| + |s′|) over all atoms, and is 1 where their spins are the same. The counts and the mean are over the shells above that have a principal value of 5 MHz or more in HSE06, and the mean is of the changes' sizes, in the principal value whose axis lies nearest to that of HSE06's largest. DD-PBE0 has nearly HSE06's share of exact exchange in this host, so their agreement is little test.", "DD-PBE0": {"overlap_of_the_atoms'_spins": 0.98, "shells_with_the_same_sign_of_a": "8 of 8", "same_strongest_shell": true, "mean_change_in_the_largest_principal_value_percent": 5}, "r²SCAN": {"overlap_of_the_atoms'_spins": 0.95, "shells_with_the_same_sign_of_a": "7 of 8", "same_strongest_shell": true, "mean_change_in_the_largest_principal_value_percent": 19}, "PBEsol": {"overlap_of_the_atoms'_spins": 0.87, "shells_with_the_same_sign_of_a": "8 of 8", "same_strongest_shell": true, "mean_change_in_the_largest_principal_value_percent": 29}}, "host_crystal": {"space_group": "P2_1/c", "primitive_cell_Å": ["5.1136 0.0000 -0.0068", "0.0000 5.1816 0.0000", "-0.8647 0.0000 5.2237"], "supercell_matrix": [[-1, 2, -1], [1, 2, 1], [2, -1, -1]], "nearest_image_Å": 12.4}, "run_times": ["a rough start in PBEsol or PBEsol+U, an HSE06 relaxation, and the couplings in HSE06 and then in the three other methods, in VASP (144 atoms): 17,794 s on 16 vCPUs (AMD EPYC).", "a rough start in PBEsol or PBEsol+U and an HSE06 relaxation of the other state, in VASP (144 atoms): 9,422 s on 16 vCPUs (AMD EPYC)."]}